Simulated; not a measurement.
{"formula": "FeGe", "space_group": "P2_13", "property": "relaxed structure and ground state", "method": {"name": "BLYP", "program": "dft", "in_general": "The crystal is relaxed with density functional theory in a plane-wave PAW code, using BLYP, a GGA functional, with spin. DFT starts from a learned potential's guess (PET-MAD or PET-OMat) where that lies near the starting structure, and from the starting structure too where the guess goes far. A few collinear magnetic orders are tried wherever a moment survives, and the relaxation keeps the starting symmetry unless such an order lowers it. All this is at 0 K, for perfectly ordered crystals, without zero-point energy, spin–orbit coupling, a Hubbard U or long-range dispersion forces."}, "caution": "Some of these results are doubtful; see the notes after them.", "values": {"volume_Å3_per_atom": 13.59, "density_g_per_cm3": 7.85, "formation_energy_eV_per_atom": 0.138, "band_gap_eV": 0.0, "magnetic_order": "ferromagnetic", "net_spin_moment_μB_per_formula_unit": 1.1, "largest_atomic_spin_moment_μB": 1.21}, "structure": {"cell": {"a": 4.772}, "sites": [["Fe", "4a", 0.1228, 0.1228, 0.1228], ["Ge", "4a", 0.4114, 0.4114, 0.4114]], "relaxed_in": "BLYP", "starting_structure": "a measured one from the Crystallography Open Database", "before_relaxation": {"space_group": "P2_13", "cell": {"a": 4.689}, "sites": [["Fe", "4a", 0.115, 0.115, 0.115], ["Ge", "4a", 0.408, 0.408, 0.408]]}}, "measured": ["Measured at an unlisted temperature: a = 4.689 Å (Lebech et al., Journal of Physics: Condensed Matter 1, 6105, 1989; COD 1524803). The relaxed volume is 5.4% larger. In the measured cell, the relaxed fractional coordinates put every atom within 0.07 Å of its measured place."], "notes_on_the_results": {"notes": ["Relaxed FeGe: space group P2_13, 8 atoms in the primitive cell, 13.59 Å³ per atom, 7.85 g/cm³", "Neighbours: Fe has 7 Ge (1 at 2.39, 3 at 2.45 and 3 at 2.75 Å) and 6 Fe at 2.92 Å. Ge has 7 Fe (1 at 2.39, 3 at 2.45 and 3 at 2.75 Å). The shortest Ge–Ge distance is 2.96 Å.", "Formation energy: 0.138 eV per atom, from ferromagnetic bcc Fe (space group Im-3m) and Ge (space group Fd-3m).", "Magnetism: undecided, since the lowest states are too close to rank with confidence. One has opposed spins and no net moment, and the results here are for another, which is ferromagnetic, with a net moment of 1.10 μB per formula unit (μ₀M = 0.470 T). The moments within atomic spheres, whose radii are about 0.4 of each atom's shortest bond and so grow with it, are Fe 1.21, Ge −0.06 μB.", "This is the lowest state found from 14 collinear starts. On the structure relaxed from parallel spins, rougher runs with fewer k-points give the states these energies in meV per Fe, by the share of Fe–Fe pairs that are opposed: parallel, 0; 1/3 at 2.92 Å, 1/3 at 4.44 Å and 2/3 at 4.49 Å, +11.2; 1/3 at 2.92 Å, 2/3 at 4.44 Å and 1/3 at 4.49 Å, +15.1; 1/3 at 2.92 Å, 2/3 at 4.44 Å and 2/3 at 4.49 Å, +18.2. With each relaxed and with the full k-points, the best other state lies 0.6 meV per Fe higher. The list leaves out further states, from +31 up.", "Band gap (BLYP): none, so it is a metal. The density of states at the Fermi level, averaged over about 0.1 eV, is 0.97 per eV per atom. Its spin polarisation is 72%, in favour of the minority spin."]}, "run_times": {"this_calculation": ["BLYP single point, 9 runs: from 12 s (8 atoms, 250 k-points, spin-polarised, light settings) to 35 s (16 atoms, 5×5×5 k-mesh, spin-polarised, light settings) on 4 vCPUs (AMD EPYC), summing to 3.2 min.", "BLYP single point, 10 runs (16 atoms, spin-polarised): from 8 s (128 k-points, light settings) to 41 s (432 k-points) on 16 vCPUs, summing to 3.3 min.", "BLYP relaxation (8 atoms, 432 k-points, spin-polarised, 6 steps): 50 s on 4 vCPUs (AMD EPYC).", "BLYP relaxation, 4 runs (16 atoms, spin-polarised): from 17 s (180 k-points, 2 steps) to 47 s (160 k-points, 8 steps) on 16 vCPUs, summing to 2.2 min.", "BLYP single point (16 atoms, 216 k-points, spin-polarised, light settings): 2.1 min on 16 vCPUs (AMD EPYC).", "BLYP single point with band energies (8 atoms, 864 k-points, bands at 121 k-points, spin-polarised): 29 s on 4 vCPUs (AMD EPYC).", "Together these used 2.3 vCPU-hours."]}}